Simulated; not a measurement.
{"series": "Wet etching by HF, with 3 further water molecules: SiH–GeH₃, with SiH₃ or GeH₃ on the centre", "what_changes": "the number of GeH₃ groups on the centre", "about": "These values are gathered from the members' own records, and the series may have further members that aren't given here. A pair of members is compared in the methods that have both. The methods disagree on it if two put it in opposite orders, each by more than any stated margin, and it's otherwise too close to tell if one is within that margin. Signs are counted likewise. A percentage is null where the mean size is within the margin. Agreement between methods doesn't show that they're right.", "quantities": [{"quantity": "the free-energy barrier at 25 °C, in kJ/mol, as the largest rise from the separate reactants, their complex or an intermediate", "methods_and_checks": ["Each cluster is a free molecule, whose name gives the bond that breaks after a dash, or as atoms 1 and 2 of its SMILES, and one step's rate isn't a film's etch rate. The functionals' values are def2-TZVPD single points by PySCF 2.15.1, in SMD water unless another continuum is named, on B3LYP-D4's structures, which a learned potential proposed, and with B3LYP-D4's vibrations. Any CCSD(T) is Psi4 1.11's DLPNO, with MP2's correction to the basis limit and ωB97M-V's solvation. The separate reactants are the cluster alone, and the etchant with its waters, each at 1 mol/L but for water, which is pure. Every method's barrier is along the path whose top is the lowest found by ωB97M-V, though it may start from a minimum beside that path, and every method's highest free energy is on that same path, which needn't be the lowest by the other methods. These calculations missed their check against measurements. ωB97M-V's barriers are 13 kJ/mol (17%) off on average for molecules in water, and order 49 of 53 clearly different pairs rightly, but its differences are about as far off as the measured ones are large. Against films' etch rates it's 27 kJ/mol (30%) off for Si, Ge and their compounds, and 44 (54%) too low for metals' oxides. It orders only 24 of 35 clear pairs of films rightly, and wrongly makes nitride faster than silica in dilute HF, and Ge slower than Si in H₂O₂."], "members": [{"member": "SiH(SiH₃)₂–GeH₃", "note": "Associative.", "ωB97M-V": 106.1, "PBE0-D3(BJ)": 112.5, "r²SCAN-D4": 105.8, "LC-ωPBE-D3(BJ)": 126.0, "ωB97M-V in C-PCM": 123.6}, {"member": "SiH(GeH₃)(SiH₃)–GeH₃", "note": "Associative.", "ωB97M-V": 104.0, "PBE0-D3(BJ)": 113.1, "r²SCAN-D4": 107.7, "LC-ωPBE-D3(BJ)": 121.7, "ωB97M-V in C-PCM": 119.5}, {"member": "SiH(GeH₃)₂–GeH₃", "note": "Associative.", "ωB97M-V": 105.8, "PBE0-D3(BJ)": 110.5, "r²SCAN-D4": 105.0, "LC-ωPBE-D3(BJ)": 122.6, "ωB97M-V in C-PCM": 124.8}], "agreement": {"margin": 4.0, "all methods": {"on_each_member's_sign": {"agree": 3, "disagree": 0}, "on_each_pair's_order": {"agree": 0, "disagree": 0, "too_close_to_tell": 3}}, "PBE0-D3(BJ) against ωB97M-V": {"on_each_member's_sign": {"agree": 3, "disagree": 0}, "on_each_pair's_order": {"agree": 0, "disagree": 0, "too_close_to_tell": 3}, "mean_difference": 6.73, "mean_absolute_difference_as_percent_of_the_mean_size": 6.4, "mean_absolute_difference_in_changes_between_members_as_percent_of_their_mean_size": null}, "r²SCAN-D4 against ωB97M-V": {"on_each_member's_sign": {"agree": 3, "disagree": 0}, "on_each_pair's_order": {"agree": 0, "disagree": 0, "too_close_to_tell": 3}, "mean_difference": 0.867, "mean_absolute_difference_as_percent_of_the_mean_size": 1.5, "mean_absolute_difference_in_changes_between_members_as_percent_of_their_mean_size": null}, "LC-ωPBE-D3(BJ) against ωB97M-V": {"on_each_member's_sign": {"agree": 3, "disagree": 0}, "on_each_pair's_order": {"agree": 0, "disagree": 0, "too_close_to_tell": 3}, "mean_difference": 18.1, "mean_absolute_difference_as_percent_of_the_mean_size": 17.2, "mean_absolute_difference_in_changes_between_members_as_percent_of_their_mean_size": null}, "ωB97M-V in C-PCM against ωB97M-V": {"on_each_member's_sign": {"agree": 3, "disagree": 0}, "on_each_pair's_order": {"agree": 0, "disagree": 0, "too_close_to_tell": 3}, "mean_difference": 17.3, "mean_absolute_difference_as_percent_of_the_mean_size": 16.5, "mean_absolute_difference_in_changes_between_members_as_percent_of_their_mean_size": null}}}, {"quantity": "the path's highest free energy above the separate reactants at 25 °C, in kJ/mol", "methods_and_checks": ["Each cluster is a free molecule, whose name gives the bond that breaks after a dash, or as atoms 1 and 2 of its SMILES, and one step's rate isn't a film's etch rate. The functionals' values are def2-TZVPD single points by PySCF 2.15.1, in SMD water unless another continuum is named, on B3LYP-D4's structures, which a learned potential proposed, and with B3LYP-D4's vibrations. Any CCSD(T) is Psi4 1.11's DLPNO, with MP2's correction to the basis limit and ωB97M-V's solvation. The separate reactants are the cluster alone, and the etchant with its waters, each at 1 mol/L but for water, which is pure. Every method's barrier is along the path whose top is the lowest found by ωB97M-V, though it may start from a minimum beside that path, and every method's highest free energy is on that same path, which needn't be the lowest by the other methods. These calculations missed their check against measurements. ωB97M-V's barriers are 13 kJ/mol (17%) off on average for molecules in water, and order 49 of 53 clearly different pairs rightly, but its differences are about as far off as the measured ones are large. Against films' etch rates it's 27 kJ/mol (30%) off for Si, Ge and their compounds, and 44 (54%) too low for metals' oxides. It orders only 24 of 35 clear pairs of films rightly, and wrongly makes nitride faster than silica in dilute HF, and Ge slower than Si in H₂O₂."], "members": [{"member": "SiH(SiH₃)₂–GeH₃", "ωB97M-V": 106.1, "PBE0-D3(BJ)": 112.5, "r²SCAN-D4": 105.8, "LC-ωPBE-D3(BJ)": 126.0, "ωB97M-V in C-PCM": 123.6}, {"member": "SiH(GeH₃)(SiH₃)–GeH₃", "ωB97M-V": 104.0, "PBE0-D3(BJ)": 113.1, "r²SCAN-D4": 107.7, "LC-ωPBE-D3(BJ)": 121.7, "ωB97M-V in C-PCM": 119.5}, {"member": "SiH(GeH₃)₂–GeH₃", "ωB97M-V": 105.8, "PBE0-D3(BJ)": 110.5, "r²SCAN-D4": 105.0, "LC-ωPBE-D3(BJ)": 122.6, "ωB97M-V in C-PCM": 124.8}], "agreement": {"margin": 4.0, "all methods": {"on_each_member's_sign": {"agree": 3, "disagree": 0}, "on_each_pair's_order": {"agree": 0, "disagree": 0, "too_close_to_tell": 3}}, "PBE0-D3(BJ) against ωB97M-V": {"on_each_member's_sign": {"agree": 3, "disagree": 0}, "on_each_pair's_order": {"agree": 0, "disagree": 0, "too_close_to_tell": 3}, "mean_difference": 6.73, "mean_absolute_difference_as_percent_of_the_mean_size": 6.4, "mean_absolute_difference_in_changes_between_members_as_percent_of_their_mean_size": null}, "r²SCAN-D4 against ωB97M-V": {"on_each_member's_sign": {"agree": 3, "disagree": 0}, "on_each_pair's_order": {"agree": 0, "disagree": 0, "too_close_to_tell": 3}, "mean_difference": 0.867, "mean_absolute_difference_as_percent_of_the_mean_size": 1.5, "mean_absolute_difference_in_changes_between_members_as_percent_of_their_mean_size": null}, "LC-ωPBE-D3(BJ) against ωB97M-V": {"on_each_member's_sign": {"agree": 3, "disagree": 0}, "on_each_pair's_order": {"agree": 0, "disagree": 0, "too_close_to_tell": 3}, "mean_difference": 18.1, "mean_absolute_difference_as_percent_of_the_mean_size": 17.2, "mean_absolute_difference_in_changes_between_members_as_percent_of_their_mean_size": null}, "ωB97M-V in C-PCM against ωB97M-V": {"on_each_member's_sign": {"agree": 3, "disagree": 0}, "on_each_pair's_order": {"agree": 0, "disagree": 0, "too_close_to_tell": 3}, "mean_difference": 17.3, "mean_absolute_difference_as_percent_of_the_mean_size": 16.5, "mean_absolute_difference_in_changes_between_members_as_percent_of_their_mean_size": null}}}, {"quantity": "the free energy of the whole reaction with the neutral reagent, between separate molecules with no explicit water at 25 °C, in kJ/mol", "methods_and_checks": ["Each cluster is a free molecule, whose name gives the bond that breaks after a dash, or as atoms 1 and 2 of its SMILES, and one step's rate isn't a film's etch rate. The functionals' values are def2-TZVPD single points by PySCF 2.15.1, in SMD water unless another continuum is named, on B3LYP-D4's structures, which a learned potential proposed, and with B3LYP-D4's vibrations. Any CCSD(T) is Psi4 1.11's DLPNO, with MP2's correction to the basis limit and ωB97M-V's solvation. The separate reactants are the cluster alone, and the etchant with its waters, each at 1 mol/L but for water, which is pure.", "Against eight measured equilibria, ωB97M-V's net reactions are 28 kJ/mol (109%) too favourable for the four in which HF replaces a borate's OH, and 6 (47%) off on average for the rest.", "Against the NBS tables (Wagman et al., J. Phys. Chem. Ref. Data 11, Suppl. 2, 1982), ωB97M-V in SMD hydrates a lone HF 14 kJ/mol (43%) too weakly, and a water 4 kJ/mol (16%) too strongly, which by itself makes the side with HF too high."], "members": [{"member": "SiH(SiH₃)₂–GeH₃", "ωB97M-V": -77.3, "PBE0-D3(BJ)": -57.9, "r²SCAN-D4": -73.2, "LC-ωPBE-D3(BJ)": -66.4, "CCSD(T)": -70.7, "ωB97M-V in C-PCM": -78.8}, {"member": "SiH(GeH₃)(SiH₃)–GeH₃", "ωB97M-V": -79.8, "PBE0-D3(BJ)": -60.2, "r²SCAN-D4": -75.8, "LC-ωPBE-D3(BJ)": -68.8, "CCSD(T)": -73.3, "ωB97M-V in C-PCM": -80.3}, {"member": "SiH(GeH₃)₂–GeH₃", "ωB97M-V": -82.4, "PBE0-D3(BJ)": -62.7, "r²SCAN-D4": -78.5, "LC-ωPBE-D3(BJ)": -71.2, "CCSD(T)": -75.9, "ωB97M-V in C-PCM": -81.9}], "agreement": {"margin": 4.0, "all methods": {"on_each_member's_sign": {"agree": 3, "disagree": 0}, "on_each_pair's_order": {"agree": 0, "disagree": 0, "too_close_to_tell": 3}}, "PBE0-D3(BJ) against ωB97M-V": {"on_each_member's_sign": {"agree": 3, "disagree": 0}, "on_each_pair's_order": {"agree": 1, "disagree": 0, "too_close_to_tell": 2}, "mean_difference": 19.6, "mean_absolute_difference_as_percent_of_the_mean_size": 24.5, "mean_absolute_difference_in_changes_between_members_as_percent_of_their_mean_size": null}, "r²SCAN-D4 against ωB97M-V": {"on_each_member's_sign": {"agree": 3, "disagree": 0}, "on_each_pair's_order": {"agree": 1, "disagree": 0, "too_close_to_tell": 2}, "mean_difference": 4.0, "mean_absolute_difference_as_percent_of_the_mean_size": 5.0, "mean_absolute_difference_in_changes_between_members_as_percent_of_their_mean_size": null}, "LC-ωPBE-D3(BJ) against ωB97M-V": {"on_each_member's_sign": {"agree": 3, "disagree": 0}, "on_each_pair's_order": {"agree": 1, "disagree": 0, "too_close_to_tell": 2}, "mean_difference": 11.0, "mean_absolute_difference_as_percent_of_the_mean_size": 13.8, "mean_absolute_difference_in_changes_between_members_as_percent_of_their_mean_size": null}, "CCSD(T) against ωB97M-V": {"on_each_member's_sign": {"agree": 3, "disagree": 0}, "on_each_pair's_order": {"agree": 1, "disagree": 0, "too_close_to_tell": 2}, "mean_difference": 6.53, "mean_absolute_difference_as_percent_of_the_mean_size": 8.2, "mean_absolute_difference_in_changes_between_members_as_percent_of_their_mean_size": null}, "ωB97M-V in C-PCM against ωB97M-V": {"on_each_member's_sign": {"agree": 3, "disagree": 0}, "on_each_pair's_order": {"agree": 0, "disagree": 0, "too_close_to_tell": 3}, "mean_difference": -0.5, "mean_absolute_difference_as_percent_of_the_mean_size": 1.0, "mean_absolute_difference_in_changes_between_members_as_percent_of_their_mean_size": null}}}]}